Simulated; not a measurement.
{"formula": "LuOsB4", "space_group": "Pbam", "property": "Bader charges", "method": {"name": "r²SCAN, with Bader's analysis of the density", "program": "our DFT code", "known_error": "In our tests on over 100 crystals, our DFT code's and VASP's mean charges of an element differed by 0.01 e in the median, and by about 0.3 e at most, in perchlorates, where our DFT code's match a calculation with all the electrons."}, "notes": ["A Bader charge is not an oxidation state: in a salt it's usually smaller, and in an alloy it also counts how the atoms share the space.", "Our own script averages the atoms' charges, and gives any maximum of the density on a bond between two like atoms of a non-metal or metalloid to those atoms.", "Electrons between the atoms, as in an electride, count as an atom's unless the density has a maximum there.", "The values leave out spin–orbit coupling."], "structure": {"cell": {"a": 5.901, "b": 11.411, "c": 3.523}, "sites": [["Lu", "4g", 0.129, 0.15, 0], ["Os", "4g", 0.1423, 0.406, 0], ["B", "4h", 0.0238, 0.6925, 0.5], ["B", "4h", 0.1133, 0.5476, 0.5], ["B", "4h", 0.135, 0.9705, 0.5], ["B", "4h", 0.2079, 0.8138, 0.5]], "relaxed_in": "r²SCAN", "starting_structure": "a calculated one from the Materials Project"}, "values": {"mean_charges_e": {"Lu": 1.79, "Os": -0.11, "B": -0.42}, "mean_basin_volumes_Å3": {"Lu": 11.9, "Os": 15.1, "B": 8.1}}, "ground_state": {"method": "r²SCAN", "program": "our DFT code", "energy_above_hull_meV_per_atom": 4, "magnetic_order": "none"}, "run_times": {"this_property": ["Our DFT code, r²SCAN single point with Bader charges (24 atoms, 360 k-points): 30 s on 16 vCPUs (AMD EPYC)."]}}